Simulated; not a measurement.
{"formula": "Li2Ni3RhO8", "space_group": "C2/m", "property": "effective masses", "method": {"name": "r²SCAN+U without spin–orbit coupling or phonons, as the bare bands' conductivity masses, averaged over each edge's carriers at 300 K", "program": "The DFT code and BoltzTraP2 26.3.1", "known_error": "We have no test on magnets, whose masses depend strongly on the functional and the U."}, "notes": ["A carrier's mass is the harmonic mean over directions.", "The distance to the next band is the least at one k-point, among the states within 0.1 eV of the edge.", "The moments are held in their order, which a real crystal may have lost at 300 K. Another order, even of nearly the same energy, can halve or double a heavy mass.", "These masses can depend strongly on the U, and with the same U two codes differed by a quarter in one of our tests. Real carriers in such a crystal may hop as small polarons, which are left out.", "The remaining notes are on the crystal's structure and ground state.", "r²SCAN+U can choose the wrong magnetic order, or give one to a crystal that really has none.", "With a U, an order of the d orbitals can distort a crystal far more than it really does."], "caution": "Some of these results are doubtful; see the notes after them.", "structure": {"cell": {"a": 10.064, "b": 5.642, "c": 5.915, "beta": 125.48}, "sites": [["Li", "4i", 0.3798, 0, 0.6195], ["Ni", "2a", 0, 0, 0], ["Ni", "4e", 0.25, 0.25, 0], ["Rh", "2c", 0, 0, 0.5], ["O", "4i", 0.2391, 0, 0.2021], ["O", "4i", 0.246, 0, 0.785], ["O", "8j", 0.0225, 0.2353, 0.7637]], "relaxed_in": "r²SCAN+U (U = 2.4 eV on Ni)", "starting_structure": "a calculated one, made by putting other elements into a structure from the Materials Project or the Crystallography Open Database and relaxing it with the learned potential PET-OMat"}, "values": {"electron_mass_mₑ": 1.6, "electron_masses_by_direction_mₑ": {"at 3° from c": 0.82, "along b": 1.6, "at 3° from the normal to the bc plane": 31}, "electron_density_of_states_mass_mₑ": 2.2, "effective_density_of_conduction_states_at_300_K_per_cm3": 8.1e+19, "distance_to_the_next_conduction_band_of_its_spin_eV": 0.37, "hole_mass_mₑ": 2.0, "hole_masses_by_direction_mₑ": {"along c": 1.0, "along b": 2.3, "normal to the bc plane": 15}, "hole_density_of_states_mass_mₑ": 2.7, "effective_density_of_valence_states_at_300_K_per_cm3": 1.1e+20, "distance_to_the_next_valence_band_of_its_spin_eV": 0.36}, "ground_state": {"method": "r²SCAN+U", "program": "dft", "energy_above_hull_meV_per_atom": 16, "magnetic_order": "antiferromagnetic"}, "notes_on_the_results": {"notes": ["The gap of these bands, 0.20 eV, is well under HSE06's, 1.19, but HSE06 can overstate the gaps of such compounds, so either may be the nearer.", "The real crystal may be a metal, without these band edges.", "The magnetic cell is twice as large as the crystal's primitive cell. That folds the bands, so the next band can be the same one, brought from another wavevector.", "The remaining notes are on the crystal's structure and ground state.", "The crystal's relaxation began in space group R-3m with 14 atoms in the primitive cell, and didn't keep that symmetry.", "Against the structure on which the magnetic orders were first compared, the lowest one's relaxation strains the crystal by up to 2.0% and shifts atoms by up to 0.11 Å.", "The crystal has moments on Rh, which has no U, and in our tests on such compounds so narrow a gap in r²SCAN+U was typically a seventh of HSE06's.", "The ground state leaves out spin–orbit coupling, which is strong on Rh, and can change or remove the moments, and with them the order and any gap."]}, "run_times": {"this_property": ["r²SCAN+U single point with band energies, 5 runs (28 atoms, 392 k-points, spin-polarised): from 90 s (bands at 63 k-points) to 3.4 min (bands at 291 k-points) on 16 vCPUs, summing to 12 min.", "BoltzTraP2, band interpolation and Boltzmann transport (28 atoms, 18 bands, 580 irreducible k-points): 8 s on 4 vCPUs (AMD EPYC).", "Together these used 3.1 vCPU-hours."]}}